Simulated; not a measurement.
{"material": "amorphous Si₀.₇Al₀.₃O₁.₁₃N₀.₄₈ on GaN", "family": "amorphous insulators on GaN and silicon carbide", "design": {"channel": "GaN", "host": "Si", "guest": "Al", "share": 0.3, "nitrogen": 0.3}, "what": "one periodic stack of amorphous Si₀.₇Al₀.₃O₁.₁₃N₀.₄₈ and GaN(0001), with two interfaces", "formula": "Al15Ga120H18N147O61Si35", "method": "Quenched from the melt with the learned potential PET-MAD, and partly relaxed in r²SCAN with the channel's inner planes held. The barriers use this stack's line-up, HSE06 edges for the channel, and dielectric-dependent PBE0 edges for the vibrating glass. The channel is two mirrored halves, whose backs are capped with hydrogen and face each other across a gap.", "check_against_measurements": {"summary": "Barriers for holes were compared with 18 photoemission values from three groups, mostly of simple oxides on GaN. A change of insulator within one group's values was 0.63 eV off, against 1.03 eV for predicting no change, but among the metal oxides alone it was hardly better than predicting no change. Barriers for electrons failed the same check (1.6 eV off, no better than no change), and oxynitrides, the interface's own dipole and the other properties are unchecked.", "properties": {"barrier for holes": {"bar": "missed, with an error in a change of 0.63 eV, where 0.5 was allowed and predicting no change gives 1.03", "least_change_taken_as_resolved": "0.65 eV"}}, "failed": {"barrier for electrons": "an error in a change of 1.63 eV, against a bar of 0.50 and 1.60 for predicting no change"}}, "known_limit": "Against 12 measured cases on GaN and SiC, ten of this method's conduction edges were within about 0.8 eV, as often high as low. MgO's was about 3 eV too low, and that of an oxide of Al and Ti 1.5 eV too high. So a change in the barrier for electrons between insulators was no better than predicting none.", "caveats": ["By our own rule, a cell is partly crystallised if its cations' strongest Bragg peak is over half a perfect crystal's. Glassy ones have 0.15 to 0.4 of it, and some lie between.", "The hybrid's gaps of these glasses can miss those of real films by about 2 eV either way. Silica's is 9.9 eV against a measured 8.9 (Afanas'ev and Stesmans, 2000), and MgO's barriers on GaN are 2.3 eV for holes and 0.1 for electrons, against a measured 1.2 and 2.8 (Supardan and colleagues, 2019)."], "against_photoemission": "This very pair wasn't compared. In the check's SiO₂ on GaN, the barrier for holes is within 0.1 eV of the median of 2 series of measurements (whose values span 1.2 eV). Nitrogen moves the valence edge, and this design may miss by another amount.", "quench_ps": 13.8, "partly_crystallised": false, "strongest_bragg_peak_of_the_cations": 0.237, "barriers_ev": {"electrons": 3.029, "holes": 0.417}, "r2scan_gap_at_one_k_point_ev": 0.373, "largest_force_left_ev_angstrom": 0.05, "structure_from_learned_potential": {"lattice_angstrom": [[9.567, 5.524, 0.0], [-9.567, 5.524, 0.0], [0.0, 0.0, 46.206]], "sites_fractional": [["Ga", 0.9946, 0.4946, 0.6099], ["Ga", 0.1707, 0.8428, 0.6091], ["Ga", 0.0102, 0.0149, 0.6053], ["Ga", 0.1623, 0.3345, 0.6028], ["Ga", 0.3275, 0.6685, 0.6079], ["Ga", 0.3354, 0.1674, 0.6041], ["Ga", 0.4996, 0.5062, 0.6032], ["Ga", 0.6746, 0.8357, 0.6048], ["Ga", 0.5085, 0.0073, 0.6089], ["Ga", 0.6598, 0.3434, 0.6104], ["Ga", 0.8426, 0.6788, 0.6116], ["Ga", 0.8265, 0.1629, 0.6068], ["N", 0.1606, 0.6693, 0.5957], ["N", 0.3382, 0.9994, 0.5932], ["N", 0.1752, 0.1754, 0.5906], ["N", 0.3304, 0.5068, 0.592], ["N", 0.5012, 0.8346, 0.5955], ["N", 0.4982, 0.3368, 0.5918], ["N", 0.673, 0.6672, 0.5932], ["N", 0.8369, 0.0062, 0.5911], ["N", 0.6671, 0.1769, 0.5944], ["N", 0.8336, 0.5054, 0.5959], ["N", 0.0053, 0.842, 0.5947], ["N", 0.9918, 0.3314, 0.5926], ["Ga", 0.165, 0.6667, 0.552], ["Ga", 0.3338, 0.999, 0.5509], ["Ga", 0.1676, 0.1672, 0.5494], ["Ga", 0.333, 0.5013, 0.5501], ["Ga", 0.4999, 0.8336, 0.5517], ["Ga", 0.5007, 0.3334, 0.5502], ["Ga", 0.6691, 0.6669, 0.5508], ["Ga", 0.8343, 0.0016, 0.55], ["Ga", 0.6668, 0.1687, 0.5517], ["Ga", 0.833, 0.5006, 0.5528], ["Ga", 0.0001, 0.8334, 0.5518], ["Ga", 0.9975, 0.3331, 0.5506], ["N", 0.0, 0.5, 0.5372], ["N", 0.1667, 0.8333, 0.5372], ["N", 0.0, 0.0, 0.5372], ["N", 0.1667, 0.3333, 0.5372], ["N", 0.3333, 0.6667, 0.5372], ["N", 0.3333, 0.1667, 0.5372], ["N", 0.5, 0.5, 0.5372], ["N", 0.6667, 0.8333, 0.5372], ["N", 0.5, 0.0, 0.5372], ["N", 0.6667, 0.3333, 0.5372], ["N", 0.8333, 0.6667, 0.5372], ["N", 0.8333, 0.1667, 0.5372], ["Ga", 0.0, 0.5, 0.4948], ["Ga", 0.1667, 0.8333, 0.4948], ["Ga", 0.0, 0.0, 0.4948], ["Ga", 0.1667, 0.3333, 0.4948], ["Ga", 0.3333, 0.6667, 0.4948], ["Ga", 0.3333, 0.1667, 0.4948], ["Ga", 0.5, 0.5, 0.4948], ["Ga", 0.6667, 0.8333, 0.4948], ["Ga", 0.5, 0.0, 0.4948], ["Ga", 0.6667, 0.3333, 0.4948], ["Ga", 0.8333, 0.6667, 0.4948], ["Ga", 0.8333, 0.1667, 0.4948], ["N", 0.1667, 0.6667, 0.481], ["N", 0.3333, 1.0, 0.481], ["N", 0.1667, 0.1667, 0.481], ["N", 0.3333, 0.5, 0.481], ["N", 0.5, 0.8333, 0.481], ["N", 0.5, 0.3333, 0.481], ["N", 0.6667, 0.6667, 0.481], ["N", 0.8333, 1.0, 0.481], ["N", 0.6667, 0.1667, 0.481], ["N", 0.8333, 0.5, 0.481], ["N", 0.0, 0.8333, 0.481], ["N", 1.0, 0.3333, 0.481], ["Ga", 0.1667, 0.6667, 0.4386], ["Ga", 0.3333, 1.0, 0.4386], ["Ga", 0.1667, 0.1667, 0.4386], ["Ga", 0.3333, 0.5, 0.4386], ["Ga", 0.5, 0.8333, 0.4386], ["Ga", 0.5, 0.3333, 0.4386], ["Ga", 0.6667, 0.6667, 0.4386], ["Ga", 0.8333, 1.0, 0.4386], ["Ga", 0.6667, 0.1667, 0.4386], ["Ga", 0.8333, 0.5, 0.4386], ["Ga", 0.0, 0.8333, 0.4386], ["Ga", 1.0, 0.3333, 0.4386], ["N", 0.0, 0.5, 0.4248], ["N", 0.1667, 0.8333, 0.4248], ["N", 0.0, 0.0, 0.4248], ["N", 0.1667, 0.3333, 0.4248], ["N", 0.3333, 0.6667, 0.4248], ["N", 0.3333, 0.1667, 0.4248], ["N", 0.5, 0.5, 0.4248], ["N", 0.6667, 0.8333, 0.4248], ["N", 0.5, 0.0, 0.4248], ["N", 0.6667, 0.3333, 0.4248], ["N", 0.8333, 0.6667, 0.4248], ["N", 0.8333, 0.1667, 0.4248], ["Ga", 0.0, 0.5, 0.3824], ["Ga", 0.1667, 0.8333, 0.3824], ["Ga", 0.0, 0.0, 0.3824], ["Ga", 0.1667, 0.3333, 0.3824], ["Ga", 0.3333, 0.6667, 0.3824], ["Ga", 0.3333, 0.1667, 0.3824], ["Ga", 0.5, 0.5, 0.3824], ["Ga", 0.6667, 0.8333, 0.3824], ["Ga", 0.5, 0.0, 0.3824], ["Ga", 0.6667, 0.3333, 0.3824], ["Ga", 0.8333, 0.6667, 0.3824], ["Ga", 0.8333, 0.1667, 0.3824], ["N", 0.1667, 0.6667, 0.3685], ["N", 0.3333, 1.0, 0.3685], ["N", 0.1667, 0.1667, 0.3685], ["N", 0.3333, 0.5, 0.3685], ["N", 0.5, 0.8333, 0.3685], ["N", 0.5, 0.3333, 0.3685], ["N", 0.6667, 0.6667, 0.3685], ["N", 0.8333, 1.0, 0.3685], ["N", 0.6667, 0.1667, 0.3685], ["N", 0.8333, 0.5, 0.3685], ["N", 0.0, 0.8333, 0.3685], ["N", 1.0, 0.3333, 0.3685], ["H", 0.3333, 1.0, 0.3465], ["H", 0.1667, 0.1667, 0.3465], ["H", 0.3333, 0.5, 0.3465], ["H", 0.5, 0.8333, 0.3465], ["H", 0.6667, 0.6667, 0.3465], ["H", 0.6667, 0.1667, 0.3465], ["H", 0.8333, 0.5, 0.3465], ["H", 0.0, 0.8333, 0.3465], ["H", 1.0, 0.3333, 0.3465], ["Ga", 0.0021, 0.4909, 0.9977], ["Ga", 0.1682, 0.8235, 0.9992], ["Ga", 0.0044, 0.0005, 0.0062], ["Ga", 0.1665, 0.3266, 0.001], ["Ga", 0.335, 0.6646, 0.0027], ["Ga", 0.3377, 0.158, 0.0007], ["Ga", 0.4986, 0.4913, 0.9973], ["Ga", 0.6693, 0.8311, 0.9978], ["Ga", 0.5001, 0.9929, 0.0032], ["Ga", 0.6659, 0.3354, 0.9984], ["Ga", 0.83, 0.6646, 0.9955], ["Ga", 0.8304, 0.1651, 0.0011], ["N", 0.161, 0.6564, 0.0143], ["N", 0.3319, 0.9888, 0.015], ["N", 0.1703, 0.1634, 0.0155], ["N", 0.3345, 0.4951, 0.0133], ["N", 0.5071, 0.8296, 0.0153], ["N", 0.5001, 0.3283, 0.0147], ["N", 0.6665, 0.6637, 0.0117], ["N", 0.835, 0.9993, 0.0135], ["N", 0.665, 0.1665, 0.0139], ["N", 0.8404, 0.5045, 0.012], ["N", 0.9988, 0.8287, 0.0113], ["N", 0.9989, 0.327, 0.0139], ["Ga", 0.1651, 0.6648, 0.0563], ["Ga", 0.333, 0.9989, 0.0567], ["Ga", 0.1687, 0.1678, 0.0574], ["Ga", 0.3347, 0.4993, 0.0559], ["Ga", 0.5013, 0.8327, 0.057], ["Ga", 0.5007, 0.3332, 0.0561], ["Ga", 0.6664, 0.6657, 0.0549], ["Ga", 0.8318, 0.9997, 0.0568], ["Ga", 0.6662, 0.1679, 0.0564], ["Ga", 0.8348, 0.501, 0.0549], ["Ga", 0.9994, 0.8303, 0.0561], ["Ga", 0.0002, 0.3335, 0.0563], ["N", 0.0, 0.5, 0.0701], ["N", 0.1667, 0.8333, 0.0701], ["N", 0.0, 0.0, 0.0701], ["N", 0.1667, 0.3333, 0.0701], ["N", 0.3333, 0.6667, 0.0701], ["N", 0.3333, 0.1667, 0.0701], ["N", 0.5, 0.5, 0.0701], ["N", 0.6667, 0.8333, 0.0701], ["N", 0.5, 0.0, 0.0701], ["N", 0.6667, 0.3333, 0.0701], ["N", 0.8333, 0.6667, 0.0701], ["N", 0.8333, 0.1667, 0.0701], ["Ga", 0.0, 0.5, 0.1124], ["Ga", 0.1667, 0.8333, 0.1124], ["Ga", 0.0, 0.0, 0.1124], ["Ga", 0.1667, 0.3333, 0.1124], ["Ga", 0.3333, 0.6667, 0.1124], ["Ga", 0.3333, 0.1667, 0.1124], ["Ga", 0.5, 0.5, 0.1124], ["Ga", 0.6667, 0.8333, 0.1124], ["Ga", 0.5, 0.0, 0.1124], ["Ga", 0.6667, 0.3333, 0.1124], ["Ga", 0.8333, 0.6667, 0.1124], ["Ga", 0.8333, 0.1667, 0.1124], ["N", 0.1667, 0.6667, 0.1263], ["N", 0.3333, 1.0, 0.1263], ["N", 0.1667, 0.1667, 0.1263], ["N", 0.3333, 0.5, 0.1263], ["N", 0.5, 0.8333, 0.1263], ["N", 0.5, 0.3333, 0.1263], ["N", 0.6667, 0.6667, 0.1263], ["N", 0.8333, 1.0, 0.1263], ["N", 0.6667, 0.1667, 0.1263], ["N", 0.8333, 0.5, 0.1263], ["N", 0.0, 0.8333, 0.1263], ["N", 1.0, 0.3333, 0.1263], ["Ga", 0.1667, 0.6667, 0.1686], ["Ga", 0.3333, 1.0, 0.1686], ["Ga", 0.1667, 0.1667, 0.1686], ["Ga", 0.3333, 0.5, 0.1686], ["Ga", 0.5, 0.8333, 0.1686], ["Ga", 0.5, 0.3333, 0.1686], ["Ga", 0.6667, 0.6667, 0.1686], ["Ga", 0.8333, 1.0, 0.1686], ["Ga", 0.6667, 0.1667, 0.1686], ["Ga", 0.8333, 0.5, 0.1686], ["Ga", 0.0, 0.8333, 0.1686], ["Ga", 1.0, 0.3333, 0.1686], ["N", 0.0, 0.5, 0.1825], ["N", 0.1667, 0.8333, 0.1825], ["N", 0.0, 0.0, 0.1825], ["N", 0.1667, 0.3333, 0.1825], ["N", 0.3333, 0.6667, 0.1825], ["N", 0.3333, 0.1667, 0.1825], ["N", 0.5, 0.5, 0.1825], ["N", 0.6667, 0.8333, 0.1825], ["N", 0.5, 0.0, 0.1825], ["N", 0.6667, 0.3333, 0.1825], ["N", 0.8333, 0.6667, 0.1825], ["N", 0.8333, 0.1667, 0.1825], ["Ga", 0.0, 0.5, 0.2248], ["Ga", 0.1667, 0.8333, 0.2248], ["Ga", 0.0, 0.0, 0.2248], ["Ga", 0.1667, 0.3333, 0.2248], ["Ga", 0.3333, 0.6667, 0.2248], ["Ga", 0.3333, 0.1667, 0.2248], ["Ga", 0.5, 0.5, 0.2248], ["Ga", 0.6667, 0.8333, 0.2248], ["Ga", 0.5, 0.0, 0.2248], ["Ga", 0.6667, 0.3333, 0.2248], ["Ga", 0.8333, 0.6667, 0.2248], ["Ga", 0.8333, 0.1667, 0.2248], ["N", 0.1667, 0.6667, 0.2387], ["N", 0.3333, 1.0, 0.2387], ["N", 0.1667, 0.1667, 0.2387], ["N", 0.3333, 0.5, 0.2387], ["N", 0.5, 0.8333, 0.2387], ["N", 0.5, 0.3333, 0.2387], ["N", 0.6667, 0.6667, 0.2387], ["N", 0.8333, 1.0, 0.2387], ["N", 0.6667, 0.1667, 0.2387], ["N", 0.8333, 0.5, 0.2387], ["N", 0.0, 0.8333, 0.2387], ["N", 1.0, 0.3333, 0.2387], ["H", 0.3333, 1.0, 0.2608], ["H", 0.1667, 0.1667, 0.2608], ["H", 0.3333, 0.5, 0.2608], ["H", 0.5, 0.8333, 0.2608], ["H", 0.6667, 0.6667, 0.2608], ["H", 0.6667, 0.1667, 0.2608], ["H", 0.8333, 0.5, 0.2608], ["H", 0.0, 0.8333, 0.2608], ["H", 1.0, 0.3333, 0.2608], ["O", 0.5057, 0.9559, 0.9625], ["Si", 0.2906, 0.383, 0.7658], ["O", 0.8267, 0.4995, 0.7021], ["Si", 0.8328, 0.0349, 0.7668], ["N", 0.1108, 0.6927, 0.6915], ["Al", 0.1293, 0.4008, 0.936], ["O", 0.1997, 0.4399, 0.7843], ["Si", 0.4542, 0.1442, 0.7262], ["O", 0.7041, 0.138, 0.8257], ["O", 0.8267, 0.8585, 0.9031], ["O", 0.5318, 0.205, 0.8985], ["Al", 0.9404, 0.4013, 0.7645], ["Si", 0.6233, 0.9917, 0.8426], ["N", 0.6369, 0.3923, 0.6504], ["Si", 0.3723, 0.0325, 0.6616], ["Si", 0.6585, 0.4854, 0.9441], ["Al", 0.3262, 0.3027, 0.946], ["O", 0.9651, 0.5119, 0.8588], ["N", 0.7045, 0.8774, 0.9566], ["Si", 0.6201, 0.5785, 0.7795], ["O", 0.6684, 0.3654, 0.8534], ["N", 0.0747, 0.3912, 0.8969], ["Si", 0.8599, 0.9866, 0.656], ["O", 0.848, 0.9449, 0.6895], ["Si", 0.7204, 0.342, 0.7167], ["Si", 0.1228, 0.3714, 0.716], ["N", 0.9776, 0.4624, 0.6529], ["Si", 0.1893, 0.1483, 0.6676], ["Al", 0.2769, 0.7729, 0.7596], ["O", 0.0195, 0.1173, 0.8877], ["O", 0.4977, 0.4414, 0.8551], ["O", 0.6204, 0.712, 0.7946], ["Al", 0.8718, 0.232, 0.8145], ["N", 0.4028, 0.2252, 0.82], ["N", 0.9187, 0.9816, 0.7428], ["Si", 0.5627, 0.9581, 0.7316], ["N", 0.8041, 0.674, 0.9484], ["N", 0.8127, 0.1213, 0.6508], ["O", 0.5011, 0.9785, 0.8628], ["O", 0.6391, 0.0276, 0.914], ["Al", 0.4984, 0.0351, 0.8968], ["O", 0.3977, 0.8486, 0.7317], ["Si", 0.9872, 0.0481, 0.7085], ["O", 0.9272, 0.8964, 0.8444], ["O", 0.6264, 0.975, 0.6985], ["N", 0.0961, 0.9488, 0.9227], ["O", 0.2178, 0.8952, 0.6511], ["Si", 0.5563, 0.368, 0.8302], ["Si", 0.9791, 0.4774, 0.8923], ["Al", 0.2961, 0.4595, 0.6616], ["O", 0.9711, 0.2549, 0.8444], ["O", 0.5758, 0.1102, 0.7368], ["Si", 0.0152, 0.5466, 0.8264], ["O", 0.5536, 0.8763, 0.8178], ["Al", 0.8264, 0.507, 0.6633], ["O", 0.2815, 0.6277, 0.6484], ["Si", 0.2862, 0.582, 0.8032], ["O", 0.0007, 0.4283, 0.9569], ["Al", 0.8219, 0.326, 0.9423], ["O", 0.4581, 0.4733, 0.7691], ["O", 0.8742, 0.9993, 0.799], ["Si", 0.2573, 0.1603, 0.843], ["O", 0.2193, 0.2246, 0.7743], ["O", 0.4559, 0.4865, 0.6428], ["O", 0.3255, 0.6933, 0.9648], ["O", 0.0294, 0.6251, 0.9103], ["Si", 0.4633, 0.3463, 0.6586], ["O", 0.2557, 0.2369, 0.9125], ["O", 0.888, 0.2034, 0.7744], ["O", 0.7333, 0.2434, 0.6903], ["N", 0.2274, 0.0556, 0.8702], ["Al", 0.0203, 0.7561, 0.9297], ["O", 0.2596, 0.3986, 0.7325], ["N", 0.0234, 0.2175, 0.6988], ["O", 0.3555, 0.9579, 0.9225], ["Al", 0.9795, 0.2843, 0.6632], ["O", 0.2302, 0.8783, 0.7832], ["Si", 0.7985, 0.8612, 0.8673], ["O", 0.785, 0.3678, 0.7484], ["Si", 0.7402, 0.7827, 0.9325], ["O", 0.9673, 0.7789, 0.7209], ["Si", 0.1477, 0.0857, 0.8976], ["O", 0.7842, 0.1565, 0.9598], ["Si", 0.4129, 0.6302, 0.9135], ["Si", 0.875, 0.8024, 0.7464], ["Al", 0.2969, 0.1307, 0.7863], ["Al", 0.9883, 0.6232, 0.7226], ["O", 0.3104, 0.5009, 0.9321], ["Si", 0.5516, 0.808, 0.7874], ["Si", 0.9764, 0.9466, 0.8119], ["O", 0.646, 0.473, 0.9059], ["O", 0.929, 0.4129, 0.8038], ["Si", 0.0657, 0.2667, 0.8716], ["N", 0.0325, 0.0657, 0.6447], ["N", 0.0654, 0.6441, 0.7597], ["O", 1.0, 0.6772, 0.8156], ["O", 0.9055, 0.6857, 0.6508], ["N", 0.1184, 0.0214, 0.6941], ["N", 0.7434, 0.6497, 0.754], ["N", 0.3449, 0.1641, 0.6463], ["Si", 0.2441, 0.9942, 0.9421], ["O", 0.9766, 0.8443, 0.7834], ["O", 0.4094, 0.5653, 0.8807], ["Si", 0.6618, 0.0017, 0.9463], ["O", 0.1637, 0.297, 0.9616], ["O", 0.3547, 0.1154, 0.7524], ["O", 0.3845, 0.5565, 0.8253], ["O", 0.3838, 0.0561, 0.6963], ["N", 0.8148, 0.3592, 0.9036], ["O", 0.1784, 0.597, 0.8242], ["Si", 0.3564, 0.4574, 0.8523], ["Si", 0.1384, 0.5889, 0.6699], ["N", 0.6524, 0.9329, 0.7603], ["N", 0.3773, 0.7117, 0.78], ["Si", 0.0669, 0.7568, 0.7854], ["O", 0.6399, 0.4807, 0.8047], ["O", 0.7443, 0.8451, 0.6408], ["N", 0.3159, 0.3174, 0.6792], ["O", 0.0316, 0.4257, 0.7321], ["O", 0.3908, 0.7628, 0.9149], ["N", 0.3193, 0.1415, 0.9612], ["N", 0.5206, 0.0374, 0.6502], ["O", 0.7337, 0.9591, 0.8604], ["O", 0.1897, 0.4892, 0.689], ["O", 0.5579, 0.3078, 0.7161], ["Si", 0.3434, 0.8216, 0.9447], ["Al", 0.0722, 0.8349, 0.6825], ["O", 0.6973, 0.6987, 0.861], ["Si", 0.6681, 0.3408, 0.8885], ["N", 0.5031, 0.4542, 0.9576], ["Si", 0.6649, 0.0916, 0.6729], ["O", 0.1399, 0.3464, 0.6422], ["O", 0.1459, 0.0529, 0.8145], ["N", 0.2199, 0.2982, 0.8529], ["Al", 0.5893, 0.5714, 0.8835], ["N", 0.7083, 0.378, 0.9589], ["N", 0.1863, 0.8263, 0.958], ["O", 0.5819, 0.6716, 0.9166]]}, "structure_after_r2scan": {"lattice_angstrom": [[9.567, 5.524, 0.0], [-9.567, 5.524, 0.0], [0.0, 0.0, 46.206]], "sites_fractional": [["Ga", 0.9929, 0.4953, 0.6103], ["Ga", 0.1686, 0.8427, 0.61], ["Ga", 0.0091, 0.0138, 0.6059], ["Ga", 0.1609, 0.3343, 0.6038], ["Ga", 0.3262, 0.6683, 0.6085], ["Ga", 0.3341, 0.1674, 0.6046], ["Ga", 0.4981, 0.5061, 0.6037], ["Ga", 0.6743, 0.8359, 0.6053], ["Ga", 0.5078, 0.0075, 0.609], ["Ga", 0.6583, 0.3432, 0.6107], ["Ga", 0.8396, 0.6749, 0.6105], ["Ga", 0.8265, 0.163, 0.6073], ["N", 0.1601, 0.6699, 0.596], ["N", 0.3369, 0.9996, 0.5935], ["N", 0.1741, 0.1757, 0.591], ["N", 0.3287, 0.5064, 0.5924], ["N", 0.5003, 0.8342, 0.5957], ["N", 0.4969, 0.3369, 0.592], ["N", 0.6708, 0.6673, 0.593], ["N", 0.8367, 0.0064, 0.5913], ["N", 0.667, 0.1763, 0.5945], ["N", 0.8316, 0.5021, 0.595], ["N", 0.0046, 0.8418, 0.5945], ["N", 0.9918, 0.3321, 0.593], ["Ga", 0.1647, 0.6669, 0.5523], ["Ga", 0.3336, 0.9989, 0.5513], ["Ga", 0.1676, 0.1675, 0.5498], ["Ga", 0.3326, 0.5012, 0.5504], ["Ga", 0.4997, 0.8335, 0.5519], ["Ga", 0.5006, 0.3334, 0.5505], ["Ga", 0.6688, 0.6669, 0.5509], ["Ga", 0.8344, 0.0017, 0.5502], ["Ga", 0.667, 0.1689, 0.5519], ["Ga", 0.8327, 0.4998, 0.5526], ["Ga", 0.0005, 0.8337, 0.5519], ["Ga", 0.9975, 0.3332, 0.551], ["N", 0.0, 0.5, 0.5372], ["N", 0.1667, 0.8333, 0.5372], ["N", 0.0, 0.0, 0.5372], ["N", 0.1667, 0.3333, 0.5372], ["N", 0.3333, 0.6667, 0.5372], ["N", 0.3333, 0.1667, 0.5372], ["N", 0.5, 0.5, 0.5372], ["N", 0.6667, 0.8333, 0.5372], ["N", 0.5, 0.0, 0.5372], ["N", 0.6667, 0.3333, 0.5372], ["N", 0.8333, 0.6667, 0.5372], ["N", 0.8333, 0.1667, 0.5372], ["Ga", 0.0, 0.5, 0.4948], ["Ga", 0.1667, 0.8333, 0.4948], ["Ga", 0.0, 0.0, 0.4948], ["Ga", 0.1667, 0.3333, 0.4948], ["Ga", 0.3333, 0.6667, 0.4948], ["Ga", 0.3333, 0.1667, 0.4948], ["Ga", 0.5, 0.5, 0.4948], ["Ga", 0.6667, 0.8333, 0.4948], ["Ga", 0.5, 0.0, 0.4948], ["Ga", 0.6667, 0.3333, 0.4948], ["Ga", 0.8333, 0.6667, 0.4948], ["Ga", 0.8333, 0.1667, 0.4948], ["N", 0.1667, 0.6667, 0.481], ["N", 0.3333, 1.0, 0.481], ["N", 0.1667, 0.1667, 0.481], ["N", 0.3333, 0.5, 0.481], ["N", 0.5, 0.8333, 0.481], ["N", 0.5, 0.3333, 0.481], ["N", 0.6667, 0.6667, 0.481], ["N", 0.8333, 1.0, 0.481], ["N", 0.6667, 0.1667, 0.481], ["N", 0.8333, 0.5, 0.481], ["N", 0.0, 0.8333, 0.481], ["N", 1.0, 0.3333, 0.481], ["Ga", 0.1667, 0.6667, 0.4386], ["Ga", 0.3333, 1.0, 0.4386], ["Ga", 0.1667, 0.1667, 0.4386], ["Ga", 0.3333, 0.5, 0.4386], ["Ga", 0.5, 0.8333, 0.4386], ["Ga", 0.5, 0.3333, 0.4386], ["Ga", 0.6667, 0.6667, 0.4386], ["Ga", 0.8333, 1.0, 0.4386], ["Ga", 0.6667, 0.1667, 0.4386], ["Ga", 0.8333, 0.5, 0.4386], ["Ga", 0.0, 0.8333, 0.4386], ["Ga", 1.0, 0.3333, 0.4386], ["N", 0.0, 0.5, 0.4248], ["N", 0.1667, 0.8333, 0.4248], ["N", 0.0, 0.0, 0.4248], ["N", 0.1667, 0.3333, 0.4248], ["N", 0.3333, 0.6667, 0.4248], ["N", 0.3333, 0.1667, 0.4248], ["N", 0.5, 0.5, 0.4248], ["N", 0.6667, 0.8333, 0.4248], ["N", 0.5, 0.0, 0.4248], ["N", 0.6667, 0.3333, 0.4248], ["N", 0.8333, 0.6667, 0.4248], ["N", 0.8333, 0.1667, 0.4248], ["Ga", 0.0, 0.5, 0.3824], ["Ga", 0.1667, 0.8333, 0.3824], ["Ga", 0.0, 0.0, 0.3824], ["Ga", 0.1667, 0.3333, 0.3824], ["Ga", 0.3333, 0.6667, 0.3824], ["Ga", 0.3333, 0.1667, 0.3824], ["Ga", 0.5, 0.5, 0.3824], ["Ga", 0.6667, 0.8333, 0.3824], ["Ga", 0.5, 0.0, 0.3824], ["Ga", 0.6667, 0.3333, 0.3824], ["Ga", 0.8333, 0.6667, 0.3824], ["Ga", 0.8333, 0.1667, 0.3824], ["N", 0.1667, 0.6667, 0.3685], ["N", 0.3333, 1.0, 0.3685], ["N", 0.1667, 0.1667, 0.3685], ["N", 0.3333, 0.5, 0.3685], ["N", 0.5, 0.8333, 0.3685], ["N", 0.5, 0.3333, 0.3685], ["N", 0.6667, 0.6667, 0.3685], ["N", 0.8333, 1.0, 0.3685], ["N", 0.6667, 0.1667, 0.3685], ["N", 0.8333, 0.5, 0.3685], ["N", 0.0, 0.8333, 0.3685], ["N", 1.0, 0.3333, 0.3685], ["H", 0.3333, 1.0, 0.3465], ["H", 0.1667, 0.1667, 0.3465], ["H", 0.3333, 0.5, 0.3465], ["H", 0.5, 0.8333, 0.3465], ["H", 0.6667, 0.6667, 0.3465], ["H", 0.6667, 0.1667, 0.3465], ["H", 0.8333, 0.5, 0.3465], ["H", 0.0, 0.8333, 0.3465], ["H", 1.0, 0.3333, 0.3465], ["Ga", 0.001, 0.491, 0.9974], ["Ga", 0.1672, 0.8237, 0.999], ["Ga", 0.0044, 0.0015, 0.0055], ["Ga", 0.1653, 0.3267, 0.001], ["Ga", 0.3344, 0.6651, 0.0025], ["Ga", 0.3369, 0.1577, 0.0005], ["Ga", 0.4979, 0.4911, 0.9973], ["Ga", 0.668, 0.8313, 0.9979], ["Ga", 0.4993, 0.9933, 0.003], ["Ga", 0.665, 0.3352, 0.9981], ["Ga", 0.8287, 0.6647, 0.995], ["Ga", 0.8299, 0.165, 0.0006], ["N", 0.1605, 0.6567, 0.0143], ["N", 0.3313, 0.9886, 0.015], ["N", 0.1702, 0.1641, 0.0155], ["N", 0.3338, 0.4957, 0.0133], ["N", 0.5063, 0.8302, 0.0154], ["N", 0.4998, 0.3282, 0.0148], ["N", 0.6661, 0.6641, 0.0118], ["N", 0.8347, 0.9999, 0.0134], ["N", 0.6647, 0.1665, 0.0138], ["N", 0.8396, 0.5047, 0.012], ["N", 0.998, 0.829, 0.0114], ["N", 0.9976, 0.3269, 0.0139], ["Ga", 0.1648, 0.6647, 0.0561], ["Ga", 0.333, 0.9989, 0.0566], ["Ga", 0.1685, 0.1677, 0.0572], ["Ga", 0.3345, 0.4994, 0.0557], ["Ga", 0.5012, 0.8328, 0.0568], ["Ga", 0.5006, 0.3331, 0.056], ["Ga", 0.6664, 0.6658, 0.0548], ["Ga", 0.832, 1.0, 0.0565], ["Ga", 0.6661, 0.1679, 0.0561], ["Ga", 0.8349, 0.5014, 0.0547], ["Ga", 0.9991, 0.8303, 0.0557], ["Ga", 0.9998, 0.3334, 0.0561], ["N", 0.0, 0.5, 0.0701], ["N", 0.1667, 0.8333, 0.0701], ["N", 0.0, 0.0, 0.0701], ["N", 0.1667, 0.3333, 0.0701], ["N", 0.3333, 0.6667, 0.0701], ["N", 0.3333, 0.1667, 0.0701], ["N", 0.5, 0.5, 0.0701], ["N", 0.6667, 0.8333, 0.0701], ["N", 0.5, 0.0, 0.0701], ["N", 0.6667, 0.3333, 0.0701], ["N", 0.8333, 0.6667, 0.0701], ["N", 0.8333, 0.1667, 0.0701], ["Ga", 0.0, 0.5, 0.1124], ["Ga", 0.1667, 0.8333, 0.1124], ["Ga", 0.0, 0.0, 0.1124], ["Ga", 0.1667, 0.3333, 0.1124], ["Ga", 0.3333, 0.6667, 0.1124], ["Ga", 0.3333, 0.1667, 0.1124], ["Ga", 0.5, 0.5, 0.1124], ["Ga", 0.6667, 0.8333, 0.1124], ["Ga", 0.5, 0.0, 0.1124], ["Ga", 0.6667, 0.3333, 0.1124], ["Ga", 0.8333, 0.6667, 0.1124], ["Ga", 0.8333, 0.1667, 0.1124], ["N", 0.1667, 0.6667, 0.1263], ["N", 0.3333, 1.0, 0.1263], ["N", 0.1667, 0.1667, 0.1263], ["N", 0.3333, 0.5, 0.1263], ["N", 0.5, 0.8333, 0.1263], ["N", 0.5, 0.3333, 0.1263], ["N", 0.6667, 0.6667, 0.1263], ["N", 0.8333, 1.0, 0.1263], ["N", 0.6667, 0.1667, 0.1263], ["N", 0.8333, 0.5, 0.1263], ["N", 0.0, 0.8333, 0.1263], ["N", 1.0, 0.3333, 0.1263], ["Ga", 0.1667, 0.6667, 0.1686], ["Ga", 0.3333, 1.0, 0.1686], ["Ga", 0.1667, 0.1667, 0.1686], ["Ga", 0.3333, 0.5, 0.1686], ["Ga", 0.5, 0.8333, 0.1686], ["Ga", 0.5, 0.3333, 0.1686], ["Ga", 0.6667, 0.6667, 0.1686], ["Ga", 0.8333, 1.0, 0.1686], ["Ga", 0.6667, 0.1667, 0.1686], ["Ga", 0.8333, 0.5, 0.1686], ["Ga", 0.0, 0.8333, 0.1686], ["Ga", 1.0, 0.3333, 0.1686], ["N", 0.0, 0.5, 0.1825], ["N", 0.1667, 0.8333, 0.1825], ["N", 0.0, 0.0, 0.1825], ["N", 0.1667, 0.3333, 0.1825], ["N", 0.3333, 0.6667, 0.1825], ["N", 0.3333, 0.1667, 0.1825], ["N", 0.5, 0.5, 0.1825], ["N", 0.6667, 0.8333, 0.1825], ["N", 0.5, 0.0, 0.1825], ["N", 0.6667, 0.3333, 0.1825], ["N", 0.8333, 0.6667, 0.1825], ["N", 0.8333, 0.1667, 0.1825], ["Ga", 0.0, 0.5, 0.2248], ["Ga", 0.1667, 0.8333, 0.2248], ["Ga", 0.0, 0.0, 0.2248], ["Ga", 0.1667, 0.3333, 0.2248], ["Ga", 0.3333, 0.6667, 0.2248], ["Ga", 0.3333, 0.1667, 0.2248], ["Ga", 0.5, 0.5, 0.2248], ["Ga", 0.6667, 0.8333, 0.2248], ["Ga", 0.5, 0.0, 0.2248], ["Ga", 0.6667, 0.3333, 0.2248], ["Ga", 0.8333, 0.6667, 0.2248], ["Ga", 0.8333, 0.1667, 0.2248], ["N", 0.1667, 0.6667, 0.2387], ["N", 0.3333, 1.0, 0.2387], ["N", 0.1667, 0.1667, 0.2387], ["N", 0.3333, 0.5, 0.2387], ["N", 0.5, 0.8333, 0.2387], ["N", 0.5, 0.3333, 0.2387], ["N", 0.6667, 0.6667, 0.2387], ["N", 0.8333, 1.0, 0.2387], ["N", 0.6667, 0.1667, 0.2387], ["N", 0.8333, 0.5, 0.2387], ["N", 0.0, 0.8333, 0.2387], ["N", 1.0, 0.3333, 0.2387], ["H", 0.3333, 1.0, 0.2608], ["H", 0.1667, 0.1667, 0.2608], ["H", 0.3333, 0.5, 0.2608], ["H", 0.5, 0.8333, 0.2608], ["H", 0.6667, 0.6667, 0.2608], ["H", 0.6667, 0.1667, 0.2608], ["H", 0.8333, 0.5, 0.2608], ["H", 0.0, 0.8333, 0.2608], ["H", 1.0, 0.3333, 0.2608], ["O", 0.5035, 0.957, 0.9625], ["Si", 0.292, 0.3722, 0.7658], ["O", 0.8288, 0.501, 0.7026], ["Si", 0.8254, 0.0293, 0.7675], ["N", 0.111, 0.6963, 0.6925], ["Al", 0.1271, 0.3998, 0.9358], ["O", 0.2055, 0.4283, 0.7858], ["Si", 0.4574, 0.1445, 0.726], ["O", 0.6967, 0.1357, 0.8258], ["O", 0.8226, 0.8601, 0.9038], ["O", 0.5302, 0.2052, 0.8992], ["Al", 0.92, 0.3745, 0.7649], ["Si", 0.6169, 0.9885, 0.8427], ["N", 0.6336, 0.3892, 0.6506], ["Si", 0.3742, 0.0349, 0.6616], ["Si", 0.6559, 0.4851, 0.9441], ["Al", 0.3232, 0.3024, 0.9459], ["O", 0.9638, 0.5113, 0.8581], ["N", 0.7009, 0.8775, 0.9568], ["Si", 0.6198, 0.5744, 0.7792], ["O", 0.664, 0.3636, 0.8536], ["N", 0.0731, 0.3941, 0.897], ["Si", 0.8616, 0.9886, 0.6566], ["O", 0.8504, 0.9504, 0.6901], ["Si", 0.7193, 0.3428, 0.7163], ["Si", 0.1197, 0.3765, 0.7179], ["N", 0.9766, 0.4646, 0.6534], ["Si", 0.1906, 0.1508, 0.6682], ["Al", 0.2807, 0.7884, 0.7615], ["O", 0.0164, 0.1196, 0.8885], ["O", 0.4944, 0.4409, 0.8549], ["O", 0.6145, 0.7065, 0.7936], ["Al", 0.8659, 0.2298, 0.8159], ["N", 0.3976, 0.2217, 0.8202], ["N", 0.9148, 0.9815, 0.7436], ["Si", 0.5631, 0.9605, 0.7316], ["N", 0.8004, 0.6738, 0.9488], ["N", 0.8148, 0.1239, 0.651], ["O", 0.4932, 0.9748, 0.8625], ["O", 0.633, 0.0253, 0.9138], ["Al", 0.4931, 0.0349, 0.8962], ["O", 0.3969, 0.8606, 0.7328], ["Si", 0.9863, 0.0543, 0.7098], ["O", 0.9215, 0.8983, 0.8453], ["O", 0.6243, 0.9741, 0.6982], ["N", 0.0931, 0.9501, 0.9229], ["O", 0.2196, 0.8978, 0.6519], ["Si", 0.5506, 0.3644, 0.8302], ["Si", 0.9769, 0.479, 0.8919], ["Al", 0.2939, 0.4611, 0.6627], ["O", 0.965, 0.253, 0.8454], ["O", 0.586, 0.1178, 0.7352], ["Si", 0.0115, 0.5468, 0.8255], ["O", 0.5536, 0.8732, 0.8178], ["Al", 0.8228, 0.5073, 0.6636], ["O", 0.2795, 0.6276, 0.6491], ["Si", 0.2838, 0.5769, 0.8025], ["O", 0.9992, 0.4282, 0.957], ["Al", 0.8209, 0.3269, 0.9419], ["O", 0.4599, 0.4663, 0.7681], ["O", 0.8652, 0.9981, 0.8], ["Si", 0.2532, 0.1602, 0.8433], ["O", 0.2221, 0.2111, 0.7717], ["O", 0.4542, 0.4874, 0.6431], ["O", 0.3256, 0.6955, 0.9649], ["O", 0.0254, 0.6262, 0.91], ["Si", 0.4622, 0.3481, 0.659], ["O", 0.2529, 0.2378, 0.9128], ["O", 0.8794, 0.1979, 0.7749], ["O", 0.7373, 0.2462, 0.69], ["N", 0.2241, 0.0558, 0.8704], ["Al", 0.0188, 0.7585, 0.9291], ["O", 0.257, 0.3996, 0.7332], ["N", 0.0175, 0.2226, 0.7007], ["O", 0.353, 0.958, 0.9224], ["Al", 0.9782, 0.2893, 0.6645], ["O", 0.2346, 0.9019, 0.7874], ["Si", 0.7928, 0.8612, 0.868], ["O", 0.7787, 0.3683, 0.7486], ["Si", 0.7365, 0.7823, 0.9328], ["O", 0.9711, 0.7853, 0.7216], ["Si", 0.1453, 0.0866, 0.8974], ["O", 0.7813, 0.1565, 0.9596], ["Si", 0.4094, 0.629, 0.9137], ["Si", 0.8759, 0.804, 0.7473], ["Al", 0.2919, 0.1116, 0.7868], ["Al", 0.9904, 0.6261, 0.7244], ["O", 0.3083, 0.5005, 0.9328], ["Si", 0.5463, 0.8035, 0.7873], ["Si", 0.9715, 0.9509, 0.813], ["O", 0.6429, 0.4725, 0.9061], ["O", 0.9229, 0.4096, 0.8035], ["Si", 0.0639, 0.2683, 0.872], ["N", 0.034, 0.0645, 0.6454], ["N", 0.0817, 0.6758, 0.7598], ["O", 0.9985, 0.6798, 0.8158], ["O", 0.8918, 0.674, 0.6482], ["N", 0.1215, 0.0322, 0.6961], ["N", 0.7474, 0.6487, 0.7544], ["N", 0.3448, 0.1656, 0.6467], ["Si", 0.2416, 0.9947, 0.9417], ["O", 0.9743, 0.8506, 0.7845], ["O", 0.4064, 0.5635, 0.8813], ["Si", 0.6586, 0.0017, 0.946], ["O", 0.1606, 0.2961, 0.9619], ["O", 0.3634, 0.1095, 0.7531], ["O", 0.3846, 0.5626, 0.8261], ["O", 0.3811, 0.0544, 0.6964], ["N", 0.8131, 0.3604, 0.9033], ["O", 0.1721, 0.591, 0.8225], ["Si", 0.3539, 0.4585, 0.8522], ["Si", 0.1363, 0.5921, 0.6706], ["N", 0.6472, 0.9305, 0.7604], ["N", 0.3722, 0.7108, 0.7799], ["Si", 0.0716, 0.7712, 0.787], ["O", 0.6377, 0.4781, 0.805], ["O", 0.7427, 0.8491, 0.6415], ["N", 0.3162, 0.3202, 0.6796], ["O", 0.0323, 0.4335, 0.7353], ["O", 0.3853, 0.7606, 0.9149], ["N", 0.3171, 0.1411, 0.9613], ["N", 0.5226, 0.0403, 0.6502], ["O", 0.7261, 0.9577, 0.8614], ["O", 0.1834, 0.4899, 0.6901], ["O", 0.5565, 0.3075, 0.7148], ["Si", 0.3409, 0.822, 0.9445], ["Al", 0.0929, 0.8529, 0.6889], ["O", 0.6947, 0.6985, 0.8619], ["Si", 0.6655, 0.3405, 0.8886], ["N", 0.5006, 0.4535, 0.9578], ["Si", 0.6662, 0.0926, 0.6729], ["O", 0.1377, 0.3455, 0.6432], ["O", 0.138, 0.0603, 0.8154], ["N", 0.2169, 0.3003, 0.8533], ["Al", 0.5843, 0.5689, 0.8836], ["N", 0.7069, 0.3783, 0.9589], ["N", 0.1842, 0.8266, 0.9579], ["O", 0.5783, 0.6707, 0.9172]]}, "definitions": "The barrier for holes is the channel's valence edge less the insulator's, and that for electrons is the insulator's conduction edge less the channel's. By our own rule, the glass's valence edge passes over one filled level for every 20 anions, which in oxides usually puts it 0.2 to 0.7 eV under the highest, and with nitrogen can put it further. Its conduction edge passes over up to as many empty levels that are spread over fewer than ten atoms.", "run_times": ["r²SCAN and HSE06 on the channel's crystal (4 atoms): 11 s on 16 vCPUs (Intel Xeon).", "melt, quench and vibrations of the glass with PET-MAD, 6 runs (123 atoms): 1,750 to 4,519 s each on 4 vCPUs (AMD EPYC, Intel Xeon).", "r²SCAN relaxation of the glass in the DFT code, 6 runs (123 atoms): 92 to 178 s each on 16 vCPUs (AMD EPYC, Intel Xeon).", "levels of the glass in the DFT code, once with HSE06 and twice with dielectric-dependent PBE0, 6 runs (123 atoms): 161 to 270 s each on 16 vCPUs (AMD EPYC, Intel Xeon).", "melt and quench of the insulator on the channel with PET-MAD, 10 runs (306 atoms): 695 to 3,487 s each on 16 vCPUs (AMD EPYC, Intel Xeon).", "r²SCAN relaxation of the stack in the DFT code, 10 runs (396 atoms): 318 to 1,191 s each on 16 vCPUs (AMD EPYC, Intel Xeon)."]}